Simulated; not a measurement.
{"formula": "ZrSe2", "space_group": "P-3m1", "property": "the gap and the moments in a hybrid functional", "method": {"name": "a hybrid functional, starting from the crystal as relaxed in r²SCAN+rVV10", "program": "dft", "settings": {"hybrid": "B3LYP"}, "run_in": "B3LYP", "as_run": ["The DFT code calculated the crystal as relaxed in r²SCAN+rVV10, with no atom moved, in B3LYP, which has 20% exact exchange at every range, with parameters fitted to molecules."], "in_general": "Bands and any moments are made self-consistent in the hybrid from the ground state's magnetic order, with atoms held and without spin–orbit coupling. The less a crystal screens, the more exact exchange it needs. In our tests against 125 nonmagnetic solids' measured gaps, HSE06 was mostly nearer where PBE0 gave under 5 eV, which averaged 0.5 too wide. PBE0 was nearer above. Beyond 6.5 eV both fell short. The DFT code gives the levels and the moments, and our own scripts find the band edges among them."}, "notes": ["The DFT code calculated the crystal as relaxed in r²SCAN+rVV10, with no atom moved, in B3LYP, which has 20% exact exchange at every range, with parameters fitted to molecules."], "values": {"band_gap_by_B3LYP_in_eV": 1.4}, "structure": {"cell": {"a": 3.788, "c": 6.183}, "sites": [["Zr", "1a", 0, 0, 0], ["Se", "2d", "1/3", "2/3", 0.2537]], "relaxed_in": "r²SCAN+rVV10", "starting_structure": "a calculated one from the Materials Project"}, "notes_on_the_results": {"notes": ["Band gap (B3LYP): 1.40 eV, indirect, from Γ to L. The least direct gap is 2.16 eV, at Γ. r²SCAN+rVV10's own gap is 0.59 eV, and its least direct gap is 1.34 eV."]}, "run_times": {"this_calculation": ["B3LYP single point (3 atoms, 240 k-points): 8 s on 16 vCPUs (AMD EPYC).", "B3LYP single point with band energies (3 atoms, 240 k-points, bands at 4 k-points): 47 s on 16 vCPUs (AMD EPYC).", "Together these used 15 vCPU-minutes."]}}